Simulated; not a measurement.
{"formula": "V2CrMn", "space_group": "F-43m", "property": "magnetic ground state among collinear orders", "method": {"name": "r²SCAN", "program": "dft", "known_error": "On metals of V to Ni other than oxides and halides in our tests, it told rightly whether a magnet has a net moment or is an antiferromagnet in 82 of 96, made strong magnets' net moments 14% too large on average, and gave moments to 13 of 22 that have no magnetic order. Its competing phases and elements may have used any of our builds. Put on one zero, their energies agreed within 0.13 meV per atom in nine of ten, but about one magnetic run in fifty ended in another state."}, "notes": ["The moments are spins alone, and a site's is that within a sphere whose radius is about 0.4 of its atom's shortest bond.", "A label such as V1 counts that element's sites, in the structure's order.", "Moments that are too large can reverse the polarisation's sign, as they do in iron.", "r²SCAN puts the magnetic metals Cr, Fe and Co too low in energy beside many of their compounds, so one that has been made can seem unstable, most of all where that element is among its competing phases.", "In our tests r²SCAN made most magnetic metals' net moments too large, a few by over half. A weak moment can be several times too large, and even a large one may not be real."], "caution": "Some of these results are doubtful; see the notes after them.", "values": {"magnetic_order": "ferrimagnetic", "kind_of_order_is_decided_in_this_method": true, "net_moment_μB_per_formula_unit": 0.37, "magnetisation_T": 0.083, "site_moments_μB": {"V1": -1.32, "V2": 1.41, "Cr": -2.16, "Mn": 2.61}, "spin_polarisation_at_fermi_level_percent": -34, "list_of_orders": [{"order": "the ground state's order (spins opposed in all of the V1–V2 pairs at 2.56 Å and none of the Mn–Mn pairs at 4.18 Å)", "energy_meV_per_magnetic_atom": 0}, {"order": "spins opposed in 1/4 of the V1–V2 pairs at 2.56 Å and half of the Mn–Mn pairs at 4.18 Å (0.7 μB on V and 1.7 μB on Cr)", "energy_meV_per_magnetic_atom": 111}, {"order": "spins opposed in 2/3 of the Mn–Mn pairs at 4.18 Å (no moment on V, no moment on Cr and 1.4 μB on Mn)", "energy_meV_per_magnetic_atom": 136}]}, "structure": {"cell": {"a": 5.917}, "sites": [["V", "4a", 0, 0, 0], ["V", "4c", 0.25, 0.25, 0.25], ["Cr", "4b", 0.5, 0.5, 0.5], ["Mn", "4d", 0.75, 0.75, 0.75]], "relaxed_in": "r²SCAN", "starting_structure": "a calculated one from the Open Quantum Materials Database"}, "ground_state": {"method": "r²SCAN", "program": "dft", "energy_above_hull_meV_per_atom": 82}, "notes_on_the_results": {"notes": ["By their coarse meshes of k-points, the list's energies can be several meV off.", "The polarisation is averaged over about 0.1 eV, and is negative since it favours the minority spin.", "The crystal lies 82 meV per atom above another structure of this formula, one from the Materials Project in space group Fm-3m.", "Spins are opposed in all of the Cr–Mn pairs at 2.56 Å and in all of the Cr–V2 pairs at 2.56 Å.", "This is the lowest state found from 26 collinear starts. The list's distances and energies, per V or Cr or Mn atom, are from rougher runs with fewer k-points, on the structure relaxed from parallel spins. Some spins of a parallel start turned over by themselves, so there is no relaxed parallel state to compare with. The list leaves out the state without moments, which lies at +140."]}}